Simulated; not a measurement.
{"formula": "Ba2Au3Ga6", "space_group": "P-62m", "property": "optical response and colour of a metal", "method": {"name": "r²SCAN", "program": "dft", "known_error": "In our tests on 21 metals, its reflectance near 633 nm missed the measured one by 4 percentage points in the median, but by 19 to 28 in copper, TiN and AuAl₂, and in an earlier test by 38 in VN."}, "notes": ["The spectrum is that of independent particles, without local fields or spin–orbit coupling. The free electrons' damping isn't calculated, but taken as 0.1 eV. The transitions between bands are smeared by 0.1 eV, and their lifetimes, which would smooth peaks and dips, are left out.", "A reflectance is a flat surface's at normal incidence, and the colour is that of its mirror reflection in daylight. They and ε are means over polarisations. The film is free-standing and has that mean ε, and the sunlight is AM1.5G. The sphere is far smaller than the wavelength, and a value for a range is a mean over photon energy. The dip is the lowest clear local minimum from 390 to 750 nm, and its place is only rough.", "r²SCAN puts the filled d bands of Au too high, so any transitions from them begin too low, in a true metal by some tenths of an eV.", "The lowest plasmon is taken as the first energy at which ε₁ rises through zero with an ε₂ under 2, or under 5 if that zero is sharp. The strongest peak of energy loss can lie far higher. Over 8 eV ε₁ often grazes zero, so the plasmon can be many eV wide, and another zero could have counted. Its energy hasn't been tested against measurement."], "structure": {"cell": {"a": 8.063, "c": 4.483}, "sites": [["Ba", "2c", "1/3", "2/3", 0], ["Au", "3g", 0.3509, 0, 0.5], ["Ga", "3f", 0.184, 0, 0], ["Ga", "3g", 0.6897, 0, 0.5]], "relaxed_in": "r²SCAN", "starting_structure": "a calculated one from the Alexandria database"}, "values": {"unscreened_plasma_energy_of_free_electrons_eV": 3.58, "least_unscreened_plasma_energy_over_polarisations_eV": 3.18, "polarisation_of_plasmon_and_onset": "along c", "lowest_plasmon_eV": 11.39, "interband_onset_eV": null, "reflectance_percent": {"450 nm": 51, "550 nm": 55, "633 nm": 59, "650 nm": 59}, "permittivity_at_633_nm": {"ε1": -5.8, "ε2": 17}, "dip_in_reflectance": {"wavelength_nm": 470, "reflectance_percent": 50}, "interband_ε2": {"0.5 eV": 76, "0.75 eV": 62, "1 eV": 52, "1.25 eV": 33, "1.5 eV": 21, "2 eV": 16, "3 eV": 12, "5 eV": 5.0}, "plasmonic_quality_−ε1/ε2_at_633_nm": 0.35, "colour_CIELAB": {"L*": 79, "a*": 3, "b*": 4, "C*": 5}, "sunlight_absorbed_by_an_opaque_piece_percent": 37, "daylight_through_a_10_nm_film_percent": 30, "width_of_hyperbolic_range_eV": 0.0, "absorption_of_a_small_sphere_in_water_um2_per_um3": {"400 to 700 nm": 18, "700 to 1350 nm": 4.9}, "mean_interband_ε2_from_800_to_2500_nm": 47}, "ground_state": {"method": "r²SCAN", "program": "dft", "energy_above_hull_meV_per_atom": 65, "magnetic_order": "none"}, "notes_on_the_results": {"notes": ["The free electrons' plasma energy is 3.58 eV (3.2 across c and 4.3 along c). The plasmon is given for light polarised along c, where the crystal conducts best. With the transitions between bands, the lowest plasmon lies at 11.39 eV, where that polarisation's ε₁ rises through zero and ε₂, with the free electrons' part, is 1.1.", "For light polarised along c, the ε₂ of the transitions between bands is already over 1 at 0.3 eV, the lowest energy that is looked at, so no onset is given. A clear window, in which it stays under 1 just above the plasmon, is looked for only where the plasmon lies under 5 eV.", "At 633 nm, depending on the polarisation, it reflects 58% across c and 61% along c, a contrast of 3 points.", "The absorption of a small sphere of it in water has no strong, clear peak between 0.5 and 5 eV, but rises to 101 μm² per μm³ by 5 eV. The sphere's plasmon needs ε₁ near −3.5 and a small ε₂."]}, "run_times": {"this_property": ["r²SCAN single point with independent-particle optics (11 atoms, 360 k-points, 161 bands, k·p interpolation between the k-points): 76 s on 4 vCPUs (AMD EPYC)."]}}